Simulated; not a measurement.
{"formula": "TaW3", "space_group": "P4/mmm", "property": "pair of antisites", "of": {"defect": "Ta and W on each other's sites", "charge": 0}, "method": {"name": "r²SCAN supercell, relaxed in a fixed cell", "program": "dft", "known_error": "It wasn't checked against measurement; in our tests larger cells changed it by up to 0.52 eV, and may change it by more where the two atoms aren't neighbours or leave their sites."}, "notes": ["Two nearby atoms of unlike elements, from among Ta and W, were exchanged in a supercell of 48 atoms that repeats every 9.6 Å, and all atoms were relaxed in the fixed cell.", "An element's sites are numbered in the order in which the structure lists them.", "The values leave out spin–orbit coupling."], "structure": {"cell": {"a": 4.518, "c": 3.197}, "sites": [["Ta", "1a", 0, 0, 0], ["W", "1c", 0.5, 0.5, 0], ["W", "2e", 0, 0.5, 0.5]], "relaxed_in": "r²SCAN", "starting_structure": "a calculated one from the Alexandria database"}, "values": {"energy_to_exchange_two_nearby_atoms_eV": -0.01}, "ground_state": {"method": "r²SCAN", "program": "dft", "energy_above_hull_meV_per_atom": 8, "magnetic_order": "none"}, "notes_on_the_results": {"notes": ["The cheapest pair is Ta–W1 (3.19 Å), whose exchange takes −0.01 eV. Since that is below zero, the crystal is lower with some atoms exchanged than in this order.", "The mean distance to the atoms that were nearest to each site goes from 2.77 to 2.75 Å with W on Ta's site (8 W) and from 2.77 to 2.78 Å with Ta on W1's site (8 W).", "A learned potential (PET-OMat) gave DFT its first guesses, and found no other low minimum by pushing the atoms around this pair, leaving aside any in which it goes back. Also relaxed: Ta–W2 (2.77 Å), 0.12 eV higher."]}, "run_times": {"this_property": ["The learned potential PET-OMat, relaxations of a supercell with an antisite pair (48 atoms, 2 defect positions): 13 s on 16 vCPUs (Intel Xeon).", "r²SCAN relaxation in a fixed cell, 3 runs (48 atoms, 3×3×3 k-mesh): from 34 s (4 steps) to 95 s (5 steps) on 16 vCPUs, summing to 2.9 min.", "r²SCAN single point, 7 runs: from 12 s (4 atoms, 2,160 k-points) to 4.5 min (48 atoms, 180 k-points) on 16 vCPUs, summing to 13 min.", "r²SCAN single point (4 atoms, 324 k-points): 15 s on 4 vCPUs (Intel Xeon).", "Together these used 4.4 vCPU-hours.", "Its runs, timed or not, include those on the perfect crystal."]}}